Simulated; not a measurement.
{"formula": "As2Se2S", "space_group": "R3m", "property": "relaxed structure and formation energy", "method": {"name": "r²SCAN+rVV10", "program": "dft", "known_error": "On layered crystals in our tests, it missed measured formation enthalpies by 0.08 eV per atom and volumes by 1.9% on average. Its competing phases and elements may have used any of our builds. Put on one zero, their energies agreed within 0.13 meV per atom in nine of ten, but about one magnetic run in fifty ended in another state."}, "notes": ["The hull is built from a list of measured and predicted phases of these elements, in the same method. Most of those were relaxed by a learned potential and then loosely by DFT, which in a few left the potential's cell as it was.", "A label such as As1 counts that element's sites, in the structure's order.", "The formation energy is relative to grey As, trigonal Se and orthorhombic S₈."], "caution": "Some of these results are doubtful; see the notes after them.", "values": {"formation_energy_eV_per_atom": -0.075, "energy_above_hull_meV_per_atom": 79, "cohesive_energy_eV_per_atom": 3.0, "band_gap_eV": 0.79, "gap_is_direct": false, "least_direct_gap_eV": 0.86, "density_g_per_cm3": 5.1, "volume_Å3_per_atom": 22.15, "magnetic_order": "none", "dimensions_of_bonding": 2, "is_polar": true, "nearest_neighbours_Å": {"As–S": 2.52, "As–Se": 2.6}, "neighbours": {"As1": "6 Se (3 at 2.60 and 3 at 2.80 Å) [AsSe₆ octahedron, angles 83 to 93°]", "As2": "3 S at 2.52 Å and 3 Se at 2.77 Å [AsS₃Se₃ octahedron, angles 84 to 95°]", "Se1": "3 As at 2.60 Å", "Se2": "6 As (3 at 2.77 and 3 at 2.80 Å)", "S": "3 As at 2.52 Å"}, "lowest_mixture_of_other_formulas": [{"formula": "As2Se3", "space_group": "P2_1/c", "share_of_atoms": 0.5, "formation_energy_eV_per_atom": -0.137, "structure_is_from": "the Materials Project"}, {"formula": "As2SeS2", "space_group": "P2_1/c", "share_of_atoms": 0.5, "formation_energy_eV_per_atom": -0.17, "structure_is_from": "our own calculations"}], "energy_above_that_mixture_meV_per_atom": 79}, "measured": ["Measured on As2SSe2 (amorphous): optical gap 1.62 eV (298 K, glass; edge at 15% transmission, 0.178 cm thick (absorption about 8 cm-1), optical transmission).", "Measured on As40S20Se40 (amorphous): optical gap 1.94 eV.", "Measured on As2SSe2 (amorphous): optical gap 1.62 eV (298 K, photon energy where absorption coefficient is about 8 cm-1, optical transmission)."], "structure": {"cell": {"a": 3.719, "c": 27.732}, "sites": [["As", "3a", 0, 0, 0], ["As", "3a", 0, 0, 0.2053], ["Se", "3a", 0, 0, 0.3865], ["Se", "3a", 0, 0, 0.602], ["S", "3a", 0, 0, 0.8248]], "relaxed_in": "r²SCAN+rVV10", "before_relaxation": {"source": "a calculated one from the Open Quantum Materials Database", "space_group": "R3m", "cell": {"a": 3.757, "c": 28.974}, "sites": [["As", "3a", 0, 0, 0], ["As", "3a", 0, 0, 0.2096], ["Se", "3a", 0, 0, 0.3847], ["Se", "3a", 0, 0, 0.6045], ["S", "3a", 0, 0, 0.8312]]}}, "notes_on_the_results": {"notes": ["A learned potential took the relaxation's first steps, and DFT finished it. Its relaxation looked for no distortion of lower symmetry, except any that an order of spins or orbitals brings. A separate calculation of its harmonic phonons, in the same method, gave an imaginary mode. That may mean that the crystal would distort at 0 K. These values are for the structure as given.", "Through its 6 Se, As1 shares edges with 9 As, and corners with 3 As (As–Se–As 179°). Through its 3 Se and 3 S, As2 shares edges with 9 As, and corners with 3 As (As–Se–As 179°).", "The strongest bonds, judged by their lengths, form layers, and the shortest contact between those is Se–S at 3.62 Å.", "Another structure of this formula, one from our own calculations in space group P1, lies 77 meV per atom below the crystal. That structure has a formation energy of −0.152 eV per atom and 25.2 Å³ per atom, and is listed with 20 atoms in its primitive cell. On its own mesh of k-points, that structure's gap is 1.7 eV in r²SCAN+rVV10.", "No moments survive from a start with parallel spins.", "The band gap is indirect, from a point near k = (0.18, 0, 1.42) to Γ. The least direct gap lies at a point near k = (0, 0.1, 1.21). Here k is in the reciprocal axes of the conventional cell.", "At its size, the gap in r²SCAN+rVV10 is typically 20 to 40% too narrow, by our tests, and can be under half the real one."]}, "run_times": {"relaxation_and_ground_state": ["The learned potential PET-MAD, first guess at the structure, which DFT may not use (5 atoms): 12 s on 4 vCPUs (Intel Xeon).", "r²SCAN+rVV10 single point (5 atoms, 100 k-points, spin-polarised): 11 s on 4 vCPUs (AMD EPYC).", "r²SCAN+rVV10 relaxation (5 atoms, 169 k-points, 7 steps): 15 s on 4 vCPUs (AMD EPYC).", "r²SCAN+rVV10 relaxation (5 atoms, 432 k-points, 6 steps): 11 s on 16 vCPUs (AMD EPYC).", "r²SCAN+rVV10 single point with band energies, 5 runs (5 atoms, 338 k-points): from 9 s (bands at 12 k-points) to 17 s (bands at 127 k-points) on 4 vCPUs (AMD EPYC), summing to 60 s.", "Together these used 9.5 vCPU-minutes."]}}